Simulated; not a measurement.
{"film": "amorphous In–Ga oxide (In:Ga = 3:1)", "defect": "an added H₂ molecule", "series": "H₂ molecules in amorphous In–Ga oxide (In:Ga = 3:1), from site to site", "method": "Plane-wave PAW DFT in our DFT code, at the one k-point (¼, ¼, ¼) and at the film's own fixed lattice. r²SCAN found the structures, with the middle of a smooth cutoff at 330 eV in the searches and then at 540 eV. HSE06, DD-PBE0 and HISS are single points at those structures, at 510 eV. DD-PBE0 has 1/ε∞ = 0.255 of exact exchange, by the film's calculated ε∞, and HISS is a double range-separated hybrid. An even number of electrons was relaxed without spin, and then tested for a lower magnetic state in r²SCAN, but in the hybrids only at saddles with a narrow gap. \"HSE06, relaxed\" is no single point, but has each structure converged again in HSE06. At each charge DFT relaxed starting structures about the site, and for a full shell that stayed there a learned potential proposed more. The lowest form at the site was taken, which needn't be the lowest in the cell. Where hops were searched, it then settled, step by step, into any lower minimum that it reaches with its electrons kept, either over less than 0.2 eV or, if that minimum is no hop away, by a way no higher than its lowest hop. Values are for the settled form unless they say otherwise. Only intact H₂ was searched, and a split pair may lie lower. Its turning is treated as a harmonic vibration, which is crude in a wide void. A formation energy has the Fermi level at the conduction edge, counts O from ½O₂ and H from ½H₂ at rest, and has Kumagai and Oba's correction for a charge's images. A level (q/q′) is the Fermi level at which those charges tie. Levels are counted from the same method's conduction edge in the perfect cell, with its atoms at rest, so a negative one is in the gap and a positive one in the band. That edge is at Γ, from a 2×2×2 mesh. Electrons that spread over more than a quarter of the atoms are the band's, and give no value. Atoms' shares and charges, lengths and harmonic wavenumbers are r²SCAN's. A free energy adds the ideal gas and three modes for each atom that comes or goes, and no other change in the film's vibrations or edges. To see whether the glass itself had relaxed, each full shell's form was undone, with any missing O put back in the best of up to 25 holes. A form one hop away wasn't, and may include such a gain. It's the end of one of the lowest few hops, and others may end lower. In, Ga and Zn count as bonded to O within 2.65, 2.35 and 2.5 Å, and to H within 2.45, 2.2 and 2.25. A bond to O is broken or made if it passes that by 0.15 Å on both sides. Coordinates are in Å from the O, the vacant site, the H or the middle of two H.", "film's_making": "The film is modelled by 8 cubic, periodic and stoichiometric cells of 180 atoms, with no surface and no hydrogen of their own. A learned potential cooled each from a melt, at 10 K/ps from 1,900 to 700 K, at no pressure. r²SCAN relaxed the cells to zero pressure, though a cube keeps a shear stress of about 1 GPa, and aged them: it put a vacancy (neutral, and +2) or a proton at each O, or a hydride beside each metal atom, relaxed, undid that and relaxed again, and kept any form that was over 0.04 eV lower with no O–O or metal–metal bond. A wider search can still find lower ones. A sputtered or ALD film isn't made so, and its structure may differ.", "known_errors": "At 34 sites r²SCAN's search was repeated with twice the effort and another seed. Of their 60 forms, 49 kept their energy within 0.05 eV. Seven came out lower, by up to 0.4 eV (about 30% of r²SCAN's gap), and four higher, by up to 0.75. Forms in five compositions were relaxed again in cells eight times as large, in r²SCAN at the lower cutoff and with no new search. Some bare vacancies then gave their electrons to the band, and fell by 0.4 to 1.5 eV (30% of r²SCAN's gap or more), so the small cell can hold forms that a film wouldn't. They were all three neutral ones whose filled level lay within 0.3 eV of the conduction edge, three of 13 from there to 0.7, and seven of nine at +1 within 0.6, but none of 13 deeper forms. With electrons kept at the defect, 39 levels moved by 0.05 eV (root mean square; 4% of that gap), and 81 formation energies by 0.06, but 20 others, in which more than five atoms move over 0.5 Å, by 0.18 (15%). At the same structures, 16 r²SCAN levels differed in VASP by 0.04 eV, and 40 formation energies by 0.07 (root mean squares; 3 and 5% of the gap). From each method's conduction edge, 29 levels lay on average 0.57 eV higher in r²SCAN than in the RPA with G₀W₀'s edge, and 0.40 higher in HSE06 (19 and 14% of G₀W₀'s gap). DD-PBE0's and HISS's differed from the RPA's by 2 and 5% of it (root mean squares), though their gaps are 17% wider.", "lab_check": "We found no measured energy of H₂ in such a film, so that is unchecked. In crystalline ZnO, r²SCAN's harmonic H–H stretch was 1.4% under the one that measured lines imply.", "cell": {"atoms": "In54 Ga18 O108", "side_Å": 13.25, "film's_density_g/cm³": 6.51}, "site": "cell 8, site 117, an O that was chosen beside its cell's widest void", "cell's_gap_eV": {"r²SCAN": 1.32, "HSE06": 2.29, "DD-PBE0": 3.03, "HISS": 3.22, "HSE06, relaxed": 2.32}, "charges": [{"charge": "0", "starting_structures": "33, of which 10 went to another place or bonding", "hydrogen_is": "H₂", "hydrogen": [{"nearest_O_Å": 2.25, "other_H_Å": 0.75, "Bader_charge_e": 0.03}, {"nearest_O_Å": 2.37, "other_H_Å": 0.75, "Bader_charge_e": -0.04}], "from_the_chosen_site_Å": 2.46, "film's_change": {"furthest_move": "O by 0.23 Å", "bonds_broken": "1 Ga–O"}, "atoms_within_3.5_Å_xyz": "H -0.24 0.16 -0.23; H 0.24 -0.16 0.23; O -2.45 -0.04 0.14; O 0.71 -2.34 -0.58; O 0.38 2.45 -0.55; In 1.94 -0.92 -1.44; In -1.64 0.03 2.02; O 2.65 0.11 0.26; Ga 1.97 1.81 0.40; O 0.26 -0.21 2.74; O -1.50 0.93 -2.52; Ga -0.78 -2.89 -1.55; O 2.15 0.98 -2.50", "H's_wavenumbers_cm⁻¹": [4246, 785, 601, 516, 353, 241], "formation_energy_eV": {"r²SCAN": 0.34, "HSE06": 0.42, "DD-PBE0": 0.41, "HISS": 0.32, "HSE06, relaxed": 0.42}, "to_add_for_a_free_energy_eV": {"for its H, against 0.05 bar of H₂": {"100 °C": 0.62, "250 °C": 0.83, "400 °C": 1.04}}}], "note_on_the_runs": "A run of rough relaxations has up to four, with the time of all and the steps of the longest.", "run_times": ["rough r²SCAN relaxations of a search, in our DFT code, 11 runs (180 to 182 atoms): 45 to 626 s each on 8 vCPUs (AMD EPYC, Intel Xeon).", "relaxations with a learned potential, and not DFT (182 atoms): 5 s on one shared H100.", "r²SCAN relaxation and single point, in our DFT code, 2 runs (180 to 182 atoms): 222 to 301 s each on 8 vCPUs (AMD EPYC, Intel Xeon).", "single points in HSE06, DD-PBE0, HISS, with the search for lower states, in our DFT code, 2 runs (180 to 182 atoms): 41 to 55 s each on one H100.", "HSE06 relaxation and single point, in our DFT code, 2 runs (180 to 182 atoms): 25 to 27 s each on one H100.", "r²SCAN force constants by finite differences, in our DFT code (182 atoms): 423 s on 8 vCPUs (AMD EPYC).", "the molecule H₂ in each method, in our DFT code (2 atoms): 44 s on one H200.", "single points in r²SCAN, HSE06, DD-PBE0, HISS, with the search for lower states, in our DFT code (180 atoms): 147 s on one H100.", "single points in HSE06, with the search for lower states, in our DFT code (180 atoms): 44 s on one H100."]}